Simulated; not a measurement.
{"formula": "Ta5Nb4Ru", "space_group": "P4/mmm", "property": "relaxed structure and formation energy", "method": {"name": "r²SCAN", "program": "dft", "known_error": "On alloys and other crystals with few anions or none in our tests, it missed measured formation enthalpies by 0.05 eV per atom and volumes by 1.5% on average. Its competing phases and elements may have used any of our builds. Put on one zero, their energies agreed within 0.13 meV per atom in nine of ten, but about one magnetic run in fifty ended in another state."}, "notes": ["A learned potential took the relaxation's first steps, and DFT finished it. No distortion of lower symmetry was looked for, except any that an order of spins or orbitals brings, so the crystal may be unstable against one.", "The values with spin–orbit coupling rest on a further run, with no atom moved. All the others leave it out.", "The hull is built from a list of measured and predicted phases of these elements, in the same method. Most of those were relaxed by a learned potential and then loosely by DFT, which in a few left the potential's cell as it was.", "In our tests the cohesive energies of 22 transition metals missed by 0.4 eV per atom on average, and a compound carries its elements' errors in proportion.", "The states at the Fermi level are averaged over about 0.1 eV.", "A label such as Ta1 counts that element's sites, in the structure's order.", "The formation energy is relative to bcc Ta, bcc Nb and hcp Ru.", "Our list of phases has no other structure of this formula, so none was compared."], "values": {"formation_energy_eV_per_atom": -0.111, "energy_above_hull_meV_per_atom": 39, "cohesive_energy_eV_per_atom": 7.29, "band_gap_eV": 0.0, "states_at_fermi_level_per_eV_per_atom": 1.02, "unenhanced_sommerfeld_coefficient_mJ_per_K2_per_mol_of_atoms": 2.42, "density_g_per_cm3": 13.06, "volume_Å3_per_atom": 17.51, "magnetic_order": "none", "formation_energy_with_spin_orbit_eV_per_atom": -0.113, "band_gap_with_spin_orbit_eV": 0.0, "states_at_fermi_level_with_spin_orbit_per_eV_per_atom": 1.03, "dimensions_of_bonding": 3, "is_polar": false, "nearest_neighbours_Å": {"Ta–Ru": 2.78, "Ta–Nb": 2.83}, "neighbours": {"Ta1": "8 Nb at 2.85 Å and 6 Ta (4 at 3.25 and 2 at 3.39 Å)", "Ta2": "8 Nb (4 at 2.83 and 4 at 2.86 Å) and 6 Ta (4 at 3.25, 1 at 3.33 and 1 at 3.39 Å)", "Ta3": "4 Ru at 2.78 Å, 4 Nb at 2.84 Å and 6 Ta (1 at 3.14, 4 at 3.25 and 1 at 3.33 Å)", "Nb1": "8 Ta (4 at 2.85 and 4 at 2.86 Å) and 6 Nb (4 at 3.25, 1 at 3.35 and 1 at 3.37 Å)", "Nb2": "8 Ta (4 at 2.83 and 4 at 2.84 Å), 1 Ru at 3.24 Å and 5 Nb (4 at 3.25 and 1 at 3.35 Å)", "Ru": "8 Ta at 2.78 Å, 2 Nb at 3.24 Å and 4 Ru at 3.25 Å"}, "lowest_mixture_of_other_formulas": [{"formula": "Ta4Nb4Ru", "space_group": "I4/mmm", "share_of_atoms": 0.9, "formation_energy_eV_per_atom": -0.165, "structure_is_from": "Alexandria"}, {"formula": "Ta", "space_group": "P-42_1m", "share_of_atoms": 0.1, "formation_energy_eV_per_atom": -0.01, "lies_below_the_elements_reference": true, "structure_is_from": "the Materials Project"}], "energy_above_that_mixture_meV_per_atom": 39}, "structure": {"cell": {"a": 3.251, "c": 16.568}, "sites": [["Ta", "1a", 0, 0, 0], ["Ta", "2g", 0, 0, 0.2046], ["Ta", "2g", 0, 0, 0.4053], ["Nb", "2h", 0.5, 0.5, 0.1018], ["Nb", "2h", 0.5, 0.5, 0.3042], ["Ru", "1d", 0.5, 0.5, 0.5]], "relaxed_in": "r²SCAN", "before_relaxation": {"source": "a calculated one from the Alexandria database", "space_group": "P4/mmm", "cell": {"a": 3.27, "c": 16.587}, "sites": [["Ta", "1a", 0, 0, 0], ["Ta", "2g", 0, 0, 0.2047], ["Ta", "2g", 0, 0, 0.4051], ["Nb", "2h", 0.5, 0.5, 0.1012], ["Nb", "2h", 0.5, 0.5, 0.3038], ["Ru", "1d", 0.5, 0.5, 0.5]]}}, "notes_on_the_results": {"notes": ["No lower state came from starting with parallel or opposed spins."]}, "run_times": {"relaxation_and_ground_state": ["The learned potential PET-MAD, first guess at the structure, which DFT may not use (10 atoms): 9 s on 4 vCPUs (Intel Xeon).", "r²SCAN single point, 18 runs (10 atoms): from 12 s (256 k-points, light settings) to 40 s (256 k-points, spin-polarised, light settings) on 4 vCPUs (Intel Xeon), summing to 8.3 min.", "r²SCAN single point, 2 runs (20 atoms, 128 k-points, spin-polarised, light settings): 11 to 19 s each on 16 vCPUs.", "r²SCAN relaxation, 2 runs (10 atoms): 8 s (256 k-points, 5 steps) and 14 s (484 k-points, 4 steps) on 16 vCPUs (AMD EPYC).", "r²SCAN single point with band energies (10 atoms, 288 k-points, bands at 141 k-points): 20 s on 16 vCPUs (Intel Xeon).", "r²SCAN single point with density of states (10 atoms, 98 k-points, 784-point k-mesh for the density of states): 15 s on 4 vCPUs (AMD EPYC).", "r²SCAN+SOC single point with density of states (10 atoms, 98 k-points, 784-point k-mesh for the density of states): 19 s on 16 vCPUs (AMD EPYC).", "Together these used 59 vCPU-minutes."]}}